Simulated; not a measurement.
{"formula": "PbBiO(PO4)", "space_group": "P-1", "property": "elastic stiffness", "method": {"name": "r²SCAN, from the stresses under strains of about 1% with the atoms relaxed, at 0 K", "program": "dft", "known_error": "In our tests of r²SCAN on semiconductors and insulators without moments, the bulk modulus was typically 6% from the measured one (167 crystals), and the shear modulus 4%, mostly too high (57)."}, "notes": ["The constants are the independent ones, in Voigt's notation, with x along a and y in the plane of a and b.", "The first three moduli are a polycrystal's, as Hill's means of Reuss's and Voigt's bounds, and they give the sound speeds and the Debye temperature. The hydrostatic bulk modulus is a single crystal's, in the limit of zero pressure. The minimum conductivity is Cahill's estimate of what vibrations alone would carry in the same solid fully disordered, at high temperature, and isn't the crystal's.", "An elastically stable crystal can still have unstable vibrations.", "The values leave out spin–orbit coupling.", "The remaining notes are on the crystal's structure and ground state.", "With spin–orbit coupling a gap in r²SCAN is usually too narrow, so it needn't be nearer the real one than the gap without."], "caution": "Some of these results are doubtful; see the notes after them.", "structure": {"cell": {"a": 5.894, "b": 6.939, "c": 6.992, "alpha": 106.97, "beta": 108.67, "gamma": 102.01}, "sites": [["Pb", "2i", 0.1634, 0.1181, 0.3257], ["Bi", "2i", 0.3863, 0.7293, 0.9464], ["P", "2i", 0.186, 0.6581, 0.3615], ["O", "2i", 0.0211, 0.2384, 0.6394], ["O", "2i", 0.0619, 0.42, 0.2024], ["O", "2i", 0.2604, 0.9941, 0.9619], ["O", "2i", 0.3414, 0.6695, 0.5912], ["O", "2i", 0.3737, 0.781, 0.2907]], "relaxed_in": "r²SCAN", "starting_structure": "a calculated one from the Materials Project"}, "values": {"bulk_modulus_GPa": 44.9, "shear_modulus_GPa": 26.6, "young_modulus_GPa": 66.6, "poisson_ratio": 0.25, "elastically_stable": true, "elastic_constants_GPa": {"C11": 58.8, "C12": 28.4, "C13": 30.5, "C22": 98.4, "C23": 14.9, "C33": 128, "C44": 28.3, "C55": 37.2, "C66": 23.5, "C14": -4.1, "C15": -1.2, "C16": 9.0, "C24": 2.2, "C25": 14.5, "C26": -4.7, "C34": -12.0, "C35": -18.1, "C36": 17.5, "C45": 16.9, "C46": 1.4, "C56": 4.7}, "density_g_per_cm3": 7.17, "hydrostatic_bulk_modulus_GPa": 41.8, "bulk_modulus_bounds_GPa": [41.8, 48.1], "shear_modulus_bounds_GPa": [21.3, 31.9], "universal_anisotropy_index": 2.6, "bulk_over_shear_modulus": 1.69, "young_moduli_along_x_y_z_GPa": [42.4, 70.2, 89.8], "linear_compressibilities_along_x_y_z_per_TPa": [13.3, 4.85, 5.75], "longitudinal_sound_speed_km_per_s": 3.35, "transverse_sound_speed_km_per_s": 1.93, "mean_sound_speed_km_per_s": 2.14, "debye_temperature_K": 257, "minimum_lattice_thermal_conductivity_W_per_m_K": 0.65}, "ground_state": {"method": "r²SCAN", "program": "dft", "energy_above_hull_meV_per_atom": 0, "magnetic_order": "none"}, "notes_on_the_results": {"notes": ["The crystal is so anisotropic that its polycrystal's shear modulus, and what follows from that, is only a rough guide.", "The remaining notes are on the crystal's structure and ground state.", "Without spin–orbit coupling, a wide gap in r²SCAN of an oxide of Bi is typically within about 10% of the measured edge of absorption."]}, "run_times": {"this_property": ["r²SCAN relaxation in a fixed cell for the elastic constants, 13 runs (16 atoms, 96 k-points): from 10 s (1 step) to 31 s (7 steps) on 16 vCPUs (AMD EPYC), summing to 5.2 min."]}}